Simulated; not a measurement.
{"formula": "ZrAuGaSn", "space_group": "Pmmm", "property": "relaxed structure and formation energy", "method": {"name": "r²SCAN", "program": "dft", "known_error": "On alloys and other crystals with few anions or none in our tests, it missed measured formation enthalpies by 0.05 eV per atom and volumes by 1.5% on average. Its competing phases and elements may have used any of our builds. Put on one zero, their energies agreed within 0.13 meV per atom in nine of ten, but about one magnetic run in fifty ended in another state."}, "notes": ["A learned potential took the relaxation's first steps, and DFT finished it. No distortion of lower symmetry was looked for, except any that an order of spins or orbitals brings, so the crystal may be unstable against one.", "The values with spin–orbit coupling rest on a further run, with no atom moved. All the others leave it out.", "The hull is built from a list of measured and predicted phases of these elements, in the same method. Most of those were relaxed by a learned potential and then loosely by DFT, which in a few left the potential's cell as it was.", "In our tests the cohesive energies of 22 transition metals missed by 0.4 eV per atom on average, and a compound carries its elements' errors in proportion.", "The states at the Fermi level are averaged over about 0.1 eV.", "Our list of phases has no other structure of this formula, so none was compared.", "r²SCAN puts grey tin, the reference for Sn, about 0.1 eV per atom too far below white tin, the metal (against the real difference in Mehl et al., arXiv:2010.07168). So a metal's formation energy can be about 0.1 eV too high for each Sn atom, as our fit to measured intermetallics also finds, with a wide scatter. That changes its energy above the hull only where elemental Sn is a competing phase."], "values": {"formation_energy_eV_per_atom": -0.429, "energy_above_hull_meV_per_atom": 81, "cohesive_energy_eV_per_atom": 4.23, "band_gap_eV": 0.0, "states_at_fermi_level_per_eV_per_atom": 0.38, "unenhanced_sommerfeld_coefficient_mJ_per_K2_per_mol_of_atoms": 0.9, "density_g_per_cm3": 10.27, "volume_Å3_per_atom": 19.27, "magnetic_order": "none", "formation_energy_with_spin_orbit_eV_per_atom": -0.436, "band_gap_with_spin_orbit_eV": 0.0, "states_at_fermi_level_with_spin_orbit_per_eV_per_atom": 0.39, "dimensions_of_bonding": 3, "is_polar": false, "nearest_neighbours_Å": {"Au–Sn": 2.94, "Zr–Ga": 2.94}, "neighbours": {"Zr": "4 Ga at 2.94 Å, 4 Sn at 3.02 Å and 4 Au at 3.08 Å [cuboctahedron]", "Au": "4 Sn at 2.94 Å, 4 Ga at 3.02 Å and 4 Zr at 3.08 Å [cuboctahedron]", "Ga": "4 Zr at 2.94 Å, 4 Au at 3.02 Å and 4 Sn at 3.08 Å [cuboctahedron]", "Sn": "4 Au at 2.94 Å, 4 Zr at 3.02 Å and 4 Ga at 3.08 Å [cuboctahedron]"}, "lowest_mixture_of_other_formulas": [{"formula": "ZrAuGa", "space_group": "P-6m2", "share_of_atoms": 0.75, "formation_energy_eV_per_atom": -0.68, "structure_is_from": "the Materials Project"}, {"formula": "Sn", "share_of_atoms": 0.25}], "energy_above_that_mixture_meV_per_atom": 81}, "structure": {"cell": {"a": 4.061, "b": 4.245, "c": 4.472}, "sites": [["Zr", "1a", 0, 0, 0], ["Au", "1g", 0, 0.5, 0.5], ["Ga", "1f", 0.5, 0.5, 0], ["Sn", "1d", 0.5, 0, 0.5]], "relaxed_in": "r²SCAN", "before_relaxation": {"source": "a calculated one from the Alexandria database", "space_group": "Pmmm", "cell": {"a": 4.068, "b": 4.29, "c": 4.52}, "sites": [["Zr", "1a", 0, 0, 0], ["Au", "1g", 0, 0.5, 0.5], ["Ga", "1f", 0.5, 0.5, 0], ["Sn", "1d", 0.5, 0, 0.5]]}}, "notes_on_the_results": {"notes": ["The formation energy is relative to ω-Zr (lower in r²SCAN than its usual form), fcc Au, α-Ga and grey Sn.", "No lower state came from starting with parallel or opposed spins."]}, "run_times": {"relaxation_and_ground_state": ["The learned potential PET-MAD, first guess at the structure, which DFT may not use (4 atoms): 14 s on 4 vCPUs (AMD EPYC).", "r²SCAN single point, 10 runs: from 4 s (4 atoms, 432 k-points, light settings) to 12 s (4 atoms, 420 k-points, spin-polarised, light settings) on 4 vCPUs (AMD EPYC), summing to 82 s.", "r²SCAN relaxation (4 atoms, 504 k-points, 5 steps): 17 s on 4 vCPUs (AMD EPYC).", "r²SCAN relaxation (4 atoms, 2,560 k-points, 5 steps): 16 s on 16 vCPUs (AMD EPYC).", "r²SCAN single point with band energies (4 atoms, 588 k-points, bands at 452 k-points): 14 s on 4 vCPUs (AMD EPYC).", "r²SCAN single point with density of states (4 atoms, 2,000 k-points): 23 s on 4 vCPUs (AMD EPYC).", "r²SCAN+SOC single point with density of states (4 atoms, 2,000 k-points): 23 s on 16 vCPUs (AMD EPYC).", "Together these used 20 vCPU-minutes."]}}